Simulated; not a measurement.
{"formula": "Mn4Co8Ga3Si", "space_group": "R-3m", "property": "relaxed structure and formation energy", "method": {"name": "r²SCAN", "program": "dft", "known_error": "On magnetic metals in our tests, it missed measured formation enthalpies by 0.08 eV per atom and volumes by 2% on average. Its competing phases and elements may have used any of our builds. Put on one zero, their energies agreed within 0.13 meV per atom in nine of ten, but about one magnetic run in fifty ended in another state."}, "notes": ["A learned potential took the relaxation's first steps, and DFT finished it. No distortion of lower symmetry was looked for, except any that an order of spins or orbitals brings, so the crystal may be unstable against one.", "The hull is built from a list of measured and predicted phases of these elements, in the same method. Most of those were relaxed by a learned potential and then loosely by DFT, which in a few left the potential's cell as it was.", "In our tests the cohesive energies of 22 transition metals missed by 0.4 eV per atom on average, and a compound carries its elements' errors in proportion.", "The states at the Fermi level are averaged over about 0.1 eV.", "A label such as Mn1 counts that element's sites, in the structure's order.", "Our list of phases has no other structure of this formula, so none was compared.", "r²SCAN puts the magnetic metals Cr, Fe and Co too low in energy beside many of their compounds, so one that has been made can seem unstable, most of all where that element is among its competing phases. In our tests, the formation energies of CoSb, Co₂P, Zr₂Co, HfCo₂, FeGe, FeSi and Cr₃Si lay about 0.1 to 0.2 eV per atom above measured ones, but those of Pt's alloys with Cr or Fe (CrPt₃, FePt, FePt₃ and Fe₃Pt) lay about as far below.", "r²SCAN can give a metal moments that are too large, or that the real one lacks, and can choose the wrong order."], "caution": "Some of these results are doubtful; see the notes after them.", "values": {"formation_energy_eV_per_atom": -0.293, "energy_above_hull_meV_per_atom": 1, "cohesive_energy_eV_per_atom": 4.29, "band_gap_eV": 0.0, "states_at_fermi_level_per_eV_per_atom": 0.5, "unenhanced_sommerfeld_coefficient_mJ_per_K2_per_mol_of_atoms": 1.18, "density_g_per_cm3": 8.55, "volume_Å3_per_atom": 11.27, "magnetic_order": "ferromagnetic", "kind_of_order_is_decided_in_this_method": false, "net_moment_μB_per_formula_unit": 17.83, "dimensions_of_bonding": 3, "is_polar": false, "nearest_neighbours_Å": {"Co–Si": 2.37, "Mn–Co": 2.39, "Co–Ga": 2.45}, "neighbours": {"Mn1": "8 Co at 2.39 to 2.46 Å, 3 Ga at 2.82 Å and 3 Si at 2.82 Å", "Mn2": "8 Co (6 at 2.45, 1 at 2.47 and 1 at 2.51 Å) and 6 Ga at 2.83 Å", "Co1 and Co3": "4 Mn at 2.43 to 2.47 Å, 4 Ga at 2.45 to 2.46 Å and 6 Co at 2.83 to 2.86 Å", "Co2": "4 Mn (1 at 2.39 and 3 at 2.46 Å), 3 Si at 2.43 Å, 1 Ga at 2.48 Å and 6 Co (3 at 2.76 and 3 at 2.81 Å)", "Co4": "1 Si at 2.37 Å, 4 Mn (3 at 2.42 and 1 at 2.51 Å), 3 Ga at 2.47 Å and 6 Co (3 at 2.81 and 3 at 2.86 Å)", "Ga1 and Ga2": "8 Co at 2.45 to 2.48 Å and 6 Mn at 2.82 to 2.83 Å", "Si": "8 Co (2 at 2.37 and 6 at 2.43 Å) and 6 Mn at 2.82 Å"}, "shortest_distances_of_other_pairs_Å": {"Ga–Si": 3.98, "Mn–Mn": 3.99, "Ga–Ga": 3.99, "Si–Si": 3.99}, "lowest_mixture_of_other_formulas": [{"formula": "Mn2Co4GaSi", "space_group": "R-3m", "share_of_atoms": 0.5, "formation_energy_eV_per_atom": -0.365, "structure_is_by_analogy": true}, {"formula": "Mn4Co11Ga5", "space_group": "R-3m", "share_of_atoms": 0.417, "formation_energy_eV_per_atom": -0.213, "structure_is_by_analogy": true}, {"formula": "Mn2CoGa", "space_group": "Cmcm", "share_of_atoms": 0.083, "formation_energy_eV_per_atom": -0.277, "structure_is_from": "our own calculations"}], "energy_above_that_mixture_meV_per_atom": 1}, "structure": {"cell": {"a": 3.995, "c": 39.159}, "sites": [["Mn", "6c", 0, 0, 0.1251], ["Mn", "6c", 0, 0, 0.3754], ["Co", "6c", 0, 0, 0.0629], ["Co", "6c", 0, 0, 0.1861], ["Co", "6c", 0, 0, 0.3124], ["Co", "6c", 0, 0, 0.4395], ["Ga", "3a", 0, 0, 0], ["Ga", "6c", 0, 0, 0.2495], ["Si", "3b", 0, 0, 0.5]], "relaxed_in": "r²SCAN", "before_relaxation": {"source": "a calculated one, made by putting other elements into a structure from the Materials Project or the Crystallography Open Database and relaxing it with the learned potential PET-OMat", "space_group": "R-3m", "cell": {"a": 4.021, "c": 39.385}, "sites": [["Mn", "6c", 0, 0, 0.125], ["Mn", "6c", 0, 0, 0.375], ["Co", "6c", 0, 0, 0.0628], ["Co", "6c", 0, 0, 0.1861], ["Co", "6c", 0, 0, 0.3123], ["Co", "6c", 0, 0, 0.4393], ["Ga", "3a", 0, 0, 0], ["Ga", "6c", 0, 0, 0.2496], ["Si", "3b", 0, 0, 0.5]]}}, "notes_on_the_results": {"notes": ["The formation energy is relative to antiferromagnetic δ-Mn (lower in r²SCAN than its usual form), ferromagnetic fcc Co (lower in r²SCAN than its usual form), α-Ga and diamond Si.", "The relaxed crystal is itself among the listed phases, one built by analogy with a form of Fe₄Co₈Ga₃Si.", "The magnetic order is undecided, since the lowest states are too close to rank with confidence."]}, "run_times": {"relaxation_and_ground_state": ["The learned potential PET-OMat, first guess at the structure, which DFT may not use (16 atoms): 10 s on 4 vCPUs (AMD EPYC).", "r²SCAN single point, 37 runs: from 11 s (16 atoms, 64 k-points, spin-polarised) to 4.7 min (16 atoms, 1,352 k-points, spin-polarised) on 4 vCPUs, summing to 38 min.", "r²SCAN single point, 14 runs (32 atoms, spin-polarised): from 9 s (100 k-points, light settings) to 40 s (98 k-points, light settings) on 16 vCPUs, summing to 5.5 min.", "r²SCAN single point, 4 runs (spin-polarised, light settings): from 4 s (32 atoms, 100 k-points) to 6 s (64 atoms, 100 k-points) on one H100 GPU, summing to 19 s.", "r²SCAN relaxation (16 atoms, 256 k-points, spin-polarised, 5 steps): 19 s on 16 vCPUs (Intel Xeon).", "r²SCAN relaxation, 4 runs (spin-polarised, 6 steps): from 44 s to 2.4 min (both of those: 16 atoms, 256 k-points) on 4 vCPUs, summing to 7.3 min.", "r²SCAN relaxation (64 atoms, 60 k-points, spin-polarised, 7 steps): 9 s on one H100 GPU.", "r²SCAN single point with band energies (16 atoms, 1,352 k-points, bands at 140 k-points, spin-polarised): 4.7 min on 4 vCPUs (Intel Xeon Platinum 8488C).", "Together these used 4.9 vCPU-hours and 28 s of an H100."]}}